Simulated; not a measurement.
{"formula": "Cs2CO3", "space_group": "P2_1/c", "property": "relaxed structure and ground state", "method": {"name": "r²SCAN+D3", "program": "dft", "in_general": "The crystal is relaxed with density functional theory in a plane-wave PAW code, using r²SCAN+D3, with spin. That is r²SCAN, a meta-GGA functional, with the D3(BJ) correction for dispersion forces. DFT starts from a learned potential's guess (PET-MAD or PET-OMat) where that lies near the starting structure, and from the starting structure too where the guess goes far. A few collinear magnetic orders are tried wherever a moment survives, and the relaxation keeps the starting symmetry unless such an order lowers it. All this is at 0 K, for perfectly ordered crystals, without zero-point energy, spin–orbit coupling or a Hubbard U. D3 adds an attraction between pairs of atoms, whose strength goes by their elements and their numbers of neighbours. It is used with Becke–Johnson damping and without its three-body term. D4 has one, but its pair terms differ too, since they depend on charges and have other fitted numbers. In the binding between layers, chains or molecules, that difference outweighed the triples in about half of 38 crystals that we compared. For some elements the pairs' strength can change abruptly with the number of neighbours, which put steps of up to 75 meV per atom in the energies of their measured crystals as we scaled the cells. Such steps turned up with Cr, Mn, Fe, Co, Ni, Ge, Mo, Tc, Ru, Pd, In, Sn, W, Re, Tl and Pb, though seldom with some of them."}, "values": {"volume_Å3_per_atom": 20.71, "density_g_per_cm3": 4.35, "formation_energy_eV_per_atom": -1.918, "band_gap_eV": 4.08, "least_direct_gap_eV": 4.11, "magnetic_order": "none"}, "structure": {"cell": {"a": 6.074, "b": 10.092, "c": 8.178, "beta": 97.52}, "sites": [["Cs", "4e", 0.2453, 0.1993, 0.4855], ["Cs", "4e", 0.2526, 0.588, 0.3275], ["C", "4e", 0.2687, 0.5715, 0.74], ["O", "4e", 0.1386, 0.6062, 0.8452], ["O", "4e", 0.2442, 0.043, 0.1681], ["O", "4e", 0.4254, 0.6496, 0.7054]], "relaxed_in": "r²SCAN+D3", "starting_structure": "a calculated one from the Materials Project", "before_relaxation": {"space_group": "P2_1/c", "cell": {"a": 6.166, "b": 10.399, "c": 7.989, "beta": 97.02}, "sites": [["Cs", "4e", 0.2385, 0.2163, 0.4773], ["Cs", "4e", 0.2582, 0.5834, 0.3183], ["C", "4e", 0.2542, 0.5803, 0.7367], ["O", "4e", 0.0982, 0.6262, 0.8141], ["O", "4e", 0.2415, 0.0364, 0.1774], ["O", "4e", 0.4234, 0.6504, 0.7154]]}}, "notes_on_the_results": {"notes": ["Relaxed Cs₂CO₃: space group P2_1/c, 24 atoms in the primitive cell, 20.71 Å³ per atom, 4.35 g/cm³", "Neighbours: Cs1 has 8 O (6 at 3.00 to 3.32 and 2 at 3.87 to 3.93 Å), 2 C at 3.41 and 3.70 Å and 2 Cs at 3.86 and 3.88 Å [1 more C at 4.12 Å]. Cs2 has 9 O (8 at 3.06 to 3.26 and 1 at 3.92 Å), 4 C at 3.37 to 3.53 Å and 2 Cs at 3.86 and 3.88 Å [1 more O at 4.38 Å]. C has 3 O (2 at 1.29 and 1 at 1.30 Å) and 5 Cs at 3.37 to 3.53 Å. O1 has 1 C at 1.29 Å and 7 Cs (4 at 3.01 to 3.32 and 3 at 3.87 to 3.93 Å). O2 has 1 C at 1.30 Å and 5 Cs at 3.00 to 3.09 Å. O3 has 1 C at 1.29 Å and 5 Cs at 3.05 to 3.19 Å.", "DFT ends in this structure both from the starting structure and from a learned potential's guess.", "Formation energy: −1.918 eV per atom, from bcc Cs (space group Im-3m), graphite (space group P6_3/mmc) and O₂ molecules.", "Magnetism: no moments survive from a start with parallel spins.", "Band gap (r²SCAN+D3): 4.08 eV, indirect, from the zone-boundary point k = (0.5, 0, 0) to Γ. The least direct gap is 4.11 eV, at Γ. Here k is in the reciprocal axes of the conventional cell."]}, "run_times": {"this_calculation": ["The learned potential PET-MAD, first guess at the structure, which DFT may not use (24 atoms): 13 s on 4 vCPUs (Intel Xeon).", "r²SCAN+D3 single point, 3 runs (24 atoms): from 13 s (80 k-points) to 18 s (24 k-points, spin-polarised) on 16 vCPUs (Intel Xeon), summing to 49 s.", "r²SCAN+D3 relaxation, 2 runs (24 atoms): 10 s (12 k-points, 8 steps) and 35 s (24 k-points, 9 steps) on 16 vCPUs.", "r²SCAN+D3 single point with band energies, 2 runs (24 atoms, 24 k-points): 16 s (bands at 75 k-points) and 20 s (bands at 21 k-points) on 16 vCPUs (Intel Xeon).", "s-dftd3, D3 dispersion energies at several volumes (24 atoms): 2 s on 4 vCPUs (AMD EPYC).", "Together these used 36 vCPU-minutes."]}}